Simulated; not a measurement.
{"formula": "BaCa2Au", "space_group": "Cmcm", "property": "Mössbauer parameters", "of": {"nucleus": "197Au"}, "method": {"name": "r²SCAN", "program": "dft", "known_error": "Those of linear gold(I) were 11 to 38% too small, and those of square-planar gold(III) up to 1.9 mm/s off, most of all where the measured one is near zero. These runs use the DFT code's usual PAW data, as the ground state did."}, "notes": ["The hyperfine field rests on the calculated magnetic order, leaves out its orbital and dipolar parts, which can be as large, and isn't given as a value. It has hardly been tested at this nucleus, and may be several times off.", "Spin–orbit coupling is left out, which can move the gradients at and beside Au. In our tests it moved some heavy elements' by next to nothing, and Bi's in Bi₂Se₃ by over half.", "The gradients are those of the magnetic state, whose order, uneven filling of the orbitals or slight distortion can give a site a gradient or an asymmetry that the structure's symmetry forbids.", "The line was fitted to shifts from −1.47 to +2.45 mm/s, so one outside that range may be further off."], "caution": "The crystal's structure or ground state is in some doubt; see the notes after the results.", "structure": {"cell": {"a": 4.324, "b": 14.339, "c": 9.755}, "sites": [["Ba", "4c", 0, 0.067, 0.25], ["Ca", "8f", 0, 0.341, 0.0681], ["Au", "4c", 0, 0.7484, 0.25]], "relaxed_in": "r²SCAN", "starting_structure": "a calculated one from the Alexandria database"}, "values": {"sites": {"Au": {"isomer_shift_mm_per_s": null, "quadrupole_splitting_mm_per_s": 1.44, "Vzz_1e21_V_per_m2": 12.9, "asymmetry": 0.6, "Vzz_axis": "along a", "contact_hyperfine_field_T": null}}}, "ground_state": {"method": "r²SCAN", "program": "dft", "energy_above_hull_meV_per_atom": null, "magnetic_order": "ferromagnetic", "kind_of_order_is_decided_in_this_method": false}, "notes_on_the_results": {"notes": ["The parameters are for atoms at rest. Velocities are for the γ ray of 77.3 keV. The splitting has the sign of eQVzz, for the ground level's tabulated quadrupole moment Q of +547 mb (Stone, IAEA, INDC(NDS)-0833, 2021).", "At Au the isomer shift comes out as +6.73 mm/s.", "At Au the calculation gives a contact hyperfine field of +10.4 T, counted as positive along the crystal's net spin moment.", "The isomer shift is against a source in Pt, from the density at the nucleus by a straight line that is fitted to the measured shifts of 12 sites. It misses those by nearly a fifth of their range, so the shift isn't given as a value.", "The remaining notes are on the crystal's structure and ground state.", "The magnetic order is undecided, since no order with opposed spins was tried. DFT often gives a metal weak moments that the real one lacks, so this one's may not be real.", "We don't give the energy above the hull, which is in doubt."]}, "run_times": {"this_property": ["r²SCAN single point with electric field gradients (8 atoms, 1,500 k-points, spin-polarised): 6.3 min on 16 vCPUs (Intel Xeon).", "r²SCAN single point with electric field gradients on a coarser k-mesh as a check (8 atoms, 600 k-points, spin-polarised): 12 min on 4 vCPUs (Intel Xeon).", "Together these used 2.5 vCPU-hours."]}}